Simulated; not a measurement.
{"series": "Guests put into the same voids of amorphous TaC, in which only the guest changes", "guest": "B", "host": "amorphous TaC", "what": "One extra B atom, put in turn into each cell's roomiest void and the roomiest that lies 4.5 Å or more from that, and the lowest way that was found out of the place in which it comes to rest. That can be the site of a host atom, which it has pushed away. These are single hops, often uphill or with neighbours moving too, and not a path across the film.", "method": "Plane-wave PAW DFT in our DFT code, in neutral cells at the host's own lattice, with a Gaussian smearing of 0.1 eV and no vibrational terms. r²SCAN relaxed the atoms to about 0.025 eV/Å, and ran climbing-image elastic bands to 0.06, at the one k-point (¼, ¼, ¼) and without the program's default test that a top has only one unstable direction. Its energies are single points with a search for lower electronic states, on a shifted 2×2×2 mesh, with a smooth cutoff centred on 510 eV, and are extrapolated to no smearing. PBEsol and RPBE have the same structures, scaled to the host's volume in that functional, with no relaxation or search of their own, so a very low barrier can come out negative. They start from r²SCAN's state, or for a foreign guest from V to Ni afresh, with a moment on it.", "search": "The learned potential PET-MAD-S 1.6 let the guest fall, up to six times, to any lower state that it found within 2 Å or behind a barrier under 0.3 eV. It then pulled it in up to 16 directions until it rested in a well 2 Å or more away, and relaxed up to six of those paths. r²SCAN ran up to four of the lowest. From r²SCAN's start, another learned potential then made bands to up to 32 points around the guest, and r²SCAN ran up to three of the lowest. Where r²SCAN met a lower start, both searches proposed again from there, for up to six rounds in all. r²SCAN's lowest band from the last start that moves the guest 1.8 Å or more is given, with any that ends in a well preferred.", "definitions": "The solution energy is the cell's with the guest, less the host's and that of an atom of the guest's element. Where the host relaxed to a lower state once the guest was taken out, that state is the reference (host_settled_by_eV). The barrier is the path's top over its start, and the top over the element is the sum of those two. Any settling of the glass along the path counts in its top and end. An element's reference is its crystal, relaxed in each functional: α-rhombohedral B. A rate is (kT/h) exp(−barrier/kT), with that prefactor assumed, for a guest that is already at the start. It ignores the hop back, and so is no rate of diffusion. Neighbours lie within 0.45 Å of the sum of the two covalent radii. Charges and volumes are Bader's, and are null where the program warned of unstable basins at or beside the guest, and for Be, whose charges proved erratic. Moments are Hirshfeld's, and in a host that is otherwise no magnet a small one on the cell alone may be an artefact. atoms_near lists those within 3.6 Å of the guest, by their x, y and z from it in Å. band is at the one k-point, and gives each image's distance of the guest from its start in Å, and its energy in eV. Of the other bands, an unfinished one was usually stopped as too high, so its top is no saddle, and one to no well ends under 0.05 eV below its top. band's_warnings are the program's own codes. estimated_change_at_a_relaxed_volume_eV comes from the pressures and the bulk modulus, and isn't included in any value.", "lab_check": "This missed its check. It rests on three loose measurements of Cu's activation energy, with a mark of 25% on average. The last probably includes the energy of solution, and our mean top over the element is 58% under it. We found no value that we could use for amorphous Ta–N, Ta–Si–N, Ti–Si–N, W–N or a carbide. In 32 scored cases in metallic glasses the same barrier was on average 53% off, and too low in all. So these single hops' barriers and rates shouldn't be taken for those of long-range diffusion. No solution energy was checked.", "known_errors": "Sites differ, so in nitrides and carbides a case's mean solution energy has a standard error of about 0.24 eV (34% of its typical size), and its mean barrier one of 0.23 eV (18%). In other hosts those are 0.16 eV (26%) and 0.18 eV (16%). A missed path leaves a barrier too high, and a missed site leaves a solution energy too high and usually its barrier too low. A settling of the glass that no run exposed counts as binding, and leaves a solution energy too low. The later rounds of the search lowered the first round's top by over 0.1 eV in 161 of 791 voids. In 5% of hops the motion across the top is chiefly the host's, so the barrier of the guest's own step may differ. In 15 cases, a search twice as hard from another seed moved 90 solution energies by a mean of 0.24 eV (31% of their mean size): 22 down and 14 up by over 0.1 eV, and at worst by 2.0. It moved 88 barriers by a mean of 0.29 eV (22% of their mean size): 22 down and 24 up by over 0.1 eV, and at worst by 2.5. It moved those 15 cases' mean barriers by a mean of 0.16 eV (12% of their mean size). Going from the one k-point to the mesh moved 1309 barriers of voids and vacancies by a mean of 0.05 eV (5% of their mean size), and a 3×3×3 mesh then moved 16 voids' barriers by a mean of 0.02 eV (1% of their mean size). VASP's r²SCAN, on the same structures, differed from 23 barriers by a mean of 0.005 eV (0.5% of their mean size). The test of a top's order left 13 voids' barriers unchanged, 12 of them in metallic glasses. Three more, in trial cells of nitrides, gave no comparison, as the repeat found a lower start. No larger cell was tried.", "the_host": {"cells": "3 periodic cells with no surface, chosen from four or five for a low energy and no strong Bragg peak, though so small a cell can be partly ordered or demixed. Learned potentials quenched them from the melt (NEP89, under 1 GPa, at about 800 K/ps; PET-MAD-S 1.6 at about 400 K/ps). The learned PET-MAD-S 1.6 annealed each briefly and kept whichever of 440 or more local disturbances, swaps of unlike atoms among them, lowered it, and r²SCAN relaxed it to about zero stress. Such a glass can still settle further, and a deposited film can be more porous, less pure or crystalline.", "atoms_in_a_cell": {"C": 56, "Ta": 56}, "in_r²SCAN_without_spin": {"density_g_cm3": 13.17, "one_cell's_rough_bulk_modulus_GPa": 240, "states_at_the_Fermi_level_per_eV_and_atom": 0.29, "mean_Bader_charges_e": {"C": -1.66, "Ta": 1.66}}}, "over_the_voids": {"solution_energy_eV": {"count": 6, "mean": {"r²SCAN": 0.24, "PBEsol": -0.01, "RPBE": 0.19}, "r²SCAN's_range": [-0.37, 0.72], "r²SCAN's_standard_error": 0.18, "methods'_agreement_beyond_0.05_eV": {"on_each_member's_sign": {"agree": 4, "disagree": 0, "too_close_to_tell": 2}, "on_each_pair's_order": {"agree": 12, "disagree": 1, "too_close_to_tell": 2}}}, "barrier_eV": {"count": 6, "mean": {"r²SCAN": 0.87, "PBEsol": 0.65, "RPBE": 0.79}, "r²SCAN's_range": [0.61, 1.1], "r²SCAN's_standard_error": 0.08, "methods'_agreement_beyond_0.05_eV": {"on_each_member's_sign": {"agree": 6, "disagree": 0}, "on_each_pair's_order": {"agree": 10, "disagree": 3, "too_close_to_tell": 2}}}, "top_over_the_element_eV": {"count": 6, "mean": {"r²SCAN": 1.11, "PBEsol": 0.64, "RPBE": 0.98}, "r²SCAN's_range": [0.49, 1.67], "r²SCAN's_standard_error": 0.17, "methods'_agreement_beyond_0.05_eV": {"on_each_member's_sign": {"agree": 5, "disagree": 1}, "on_each_pair's_order": {"agree": 13, "disagree": 0, "too_close_to_tell": 2}}}}, "voids": [{"cell": 1, "doubts": ["Some of these results are doubtful; see the notes after them."], "solution_energy_eV": {"r²SCAN": -0.04, "PBEsol": -0.36, "RPBE": -0.02}, "end_over_start_eV": {"PBEsol": 0.12, "RPBE": 0.16}, "log10_of_the_hop's_rate_per_s": {"100 °C": {"r²SCAN": 1.5, "PBEsol": 2.2, "RPBE": 2.1, "spread": 0.7}, "400 °C": {"r²SCAN": 6.8, "PBEsol": 7.2, "RPBE": 7.2, "spread": 0.4}}, "host_settled_by_eV": {"r²SCAN": 0.8}, "in_r²SCAN": {"start's_distance_from_the_void_Å": 1.6, "at_the_start": {"neighbours": {"C": {"count": 2, "shortest_Å": 1.55, "mean_Å": 1.62}, "Ta": {"count": 5, "shortest_Å": 2.34, "mean_Å": 2.46}}, "charge_e": 0.59, "volume_Å³": 6.8, "moment_μB": 0.0, "atoms_near": "C -1.38 0.27 0.66; C 1.05 0.18 -1.31; Ta 2.07 -1.08 0.16; Ta 0.13 1.30 2.05; Ta -2.03 -1.30 -0.61; Ta -0.41 -1.63 1.85; Ta 1.42 2.12 -0.30; C 2.27 0.89 1.49; Ta 0.97 -1.55 -2.63; C -0.09 3.14 0.97; Ta 0.51 1.31 -3.06; C -1.18 -2.20 -2.34; C -1.74 -2.91 0.60; C 1.58 -2.49 1.84; C -0.02 -0.40 3.48"}, "host_atoms_displaced_over_1_Å_at_the_start": {"C": 2}, "rise_in_the_cell's_pressure_on_insertion_GPa": -0.6, "estimated_change_at_a_relaxed_volume_eV": {"solution_energy": 0.01, "barrier": 0.0}, "at_the_top": {"neighbours": {"C": {"count": 1, "shortest_Å": 1.56, "mean_Å": 1.56}, "Ta": {"count": 5, "shortest_Å": 2.37, "mean_Å": 2.66}}, "charge_e": 0.2, "volume_Å³": 10.6, "moment_μB": 0.0, "atoms_near": "C 0.02 -1.24 0.95; C 1.17 1.62 0.98; Ta -2.23 -0.52 0.59; Ta 1.46 -0.14 2.16; Ta -1.27 0.59 -2.31; Ta -0.67 -2.65 -0.49; Ta 2.74 0.63 -0.28; Ta 0.55 3.01 -0.49; C 2.57 -1.26 -1.33; C 1.92 1.74 -1.81; Ta -0.37 2.19 2.30; C -3.09 0.56 -0.98; Ta 1.73 -0.15 -2.91; C -0.89 2.65 -2.03"}, "moving_most_across_the_top": "the guest", "at_the_end": {"neighbours": {"C": {"count": 2, "shortest_Å": 1.63, "mean_Å": 1.63}, "Ta": {"count": 5, "shortest_Å": 2.33, "mean_Å": 2.6}}, "charge_e": 0.6, "volume_Å³": 8.9, "moment_μB": 0.0}, "jump_Å": 2.39, "neighbours_left_behind": 4, "other_atoms_that_moved_over_1_Å": [], "band": [[0.0, 0.0], [0.3, 0.24], [0.9, 0.51], [1.3, 0.63], [1.7, 0.47], [1.8, 0.23], [1.9, 0.53], [2.0, 0.77], [2.2, 0.41], [2.4, 0.27]], "other_bands'_tops_eV": ["0.97", "0.98 (unfinished)", "1.19 (unfinished)", "1.21 (unfinished)"], "moved_with_spin": false, "rise_in_the_cell's_pressure_from_start_to_top_GPa": -0.37}, "notes_on_the_results": {"doubts": ["The host settled by 0.8 eV around this guest, so its cell is no longer quite the one that other guests met."]}}, {"cell": 1, "doubts": ["Some of these results are doubtful; see the notes after them."], "solution_energy_eV": {"r²SCAN": 0.57, "PBEsol": 0.31, "RPBE": 0.54}, "barrier_eV": {"r²SCAN": 1.1, "PBEsol": 0.7, "RPBE": 1.02}, "top_over_the_element_eV": {"r²SCAN": 1.67, "PBEsol": 1.01, "RPBE": 1.56}, "end_over_start_eV": {"r²SCAN": 0.92, "PBEsol": 0.51, "RPBE": 0.85}, "log10_of_the_hop's_rate_per_s": {"100 °C": {"r²SCAN": -1.9, "PBEsol": 3.4, "RPBE": -0.9, "spread": 5.3}, "400 °C": {"r²SCAN": 4.9, "PBEsol": 7.9, "RPBE": 5.5, "spread": 3.0}}, "host_settled_by_eV": {"r²SCAN": 1.41}, "in_r²SCAN": {"start's_distance_from_the_void_Å": 1.9, "at_the_start": {"neighbours": {"C": {"count": 2, "shortest_Å": 1.49, "mean_Å": 1.5}, "Ta": {"count": 3, "shortest_Å": 2.22, "mean_Å": 2.3}}, "charge_e": 1.11, "volume_Å³": 5.7, "moment_μB": 0.0, "atoms_near": "C -0.79 0.99 -0.77; C 1.14 -0.97 -0.24; Ta -0.17 -1.50 1.63; Ta 0.27 0.13 -2.30; Ta -1.59 1.31 1.12; C 1.20 -0.14 2.54; C -1.82 -0.39 2.51; C -0.33 -2.16 -2.26; Ta 2.86 -0.83 1.21; Ta 0.94 -2.97 -0.88; Ta -2.82 0.59 -1.58; C 3.20 0.85 -0.67; Ta -2.09 -2.56 -0.94; Ta -0.73 2.95 -1.68"}, "host_atoms_displaced_over_1_Å_at_the_start": {"C": 2, "Ta": 2}, "rise_in_the_cell's_pressure_on_insertion_GPa": 0.53, "estimated_change_at_a_relaxed_volume_eV": {"solution_energy": -0.04, "barrier": 0.1}, "at_the_top": {"neighbours": {"C": {"count": 2, "shortest_Å": 1.54, "mean_Å": 1.57}, "Ta": {"count": 6, "shortest_Å": 2.43, "mean_Å": 2.69}}, "charge_e": 1.26, "volume_Å³": 5.1, "moment_μB": 0.0, "atoms_near": "C -0.69 -0.05 -1.38; C 0.18 -1.30 0.94; C 0.92 1.85 0.64; Ta 1.41 0.13 1.97; Ta -2.56 0.31 -0.49; Ta 2.35 1.10 -0.70; Ta -1.48 -0.57 2.21; Ta 1.91 -2.08 -0.25; Ta -1.22 -2.58 -0.19; C 0.35 -2.49 -1.71; C 2.23 -0.41 -2.05; C -2.48 1.28 1.44; Ta -0.62 2.27 2.11; C 3.10 -0.51 0.62; C -2.81 -1.53 0.88; C -2.12 2.44 -1.12; Ta -0.95 -1.33 -3.07; C 1.30 2.49 -2.18"}, "moving_most_across_the_top": "the guest", "at_the_end": {"neighbours": {"C": {"count": 3, "shortest_Å": 1.58, "mean_Å": 1.67}, "Ta": {"count": 5, "shortest_Å": 2.43, "mean_Å": 2.69}}, "charge_e": 1.45, "volume_Å³": 4.2, "moment_μB": 0.0}, "jump_Å": 2.42, "neighbours_left_behind": 3, "other_atoms_that_moved_over_1_Å": ["C 1.5"], "band": [[0.0, 0.0], [0.1, 0.12], [0.4, 0.62], [0.7, 0.3], [0.9, 0.21], [1.2, 0.47], [1.6, 0.89], [2.0, 0.88], [2.2], [2.4, 0.83]], "other_bands'_tops_eV": ["1.64", "1.72", "1.72", "1.72"], "moved_with_spin": false, "rise_in_the_cell's_pressure_from_start_to_top_GPa": -1.94}, "notes_on_the_results": {"doubts": ["The host settled by 1.4 eV around this guest, so its cell is no longer quite the one that other guests met."]}}, {"cell": 2, "solution_energy_eV": {"r²SCAN": 0.61, "PBEsol": 0.48, "RPBE": 0.52}, "barrier_eV": {"r²SCAN": 0.7, "PBEsol": 0.35, "RPBE": 0.67}, "top_over_the_element_eV": {"r²SCAN": 1.31, "RPBE": 1.19}, "end_over_start_eV": {"r²SCAN": 0.38, "PBEsol": 0.06, "RPBE": 0.37}, "log10_of_the_hop's_rate_per_s": {"100 °C": {"r²SCAN": 3.4, "PBEsol": 8.1, "RPBE": 3.8, "spread": 4.7}, "400 °C": {"r²SCAN": 7.9, "PBEsol": 10.5, "RPBE": 8.1, "spread": 2.6}}, "in_r²SCAN": {"start's_distance_from_the_void_Å": 2.5, "at_the_start": {"neighbours": {"C": {"count": 2, "shortest_Å": 1.55, "mean_Å": 1.58}, "Ta": {"count": 5, "shortest_Å": 2.26, "mean_Å": 2.38}}, "charge_e": 0.56, "volume_Å³": 6.2, "moment_μB": 0.0, "atoms_near": "C -0.57 1.26 -0.70; C 1.47 -0.22 0.62; Ta 0.04 -1.42 1.76; Ta 1.33 1.86 0.29; Ta 0.28 -0.03 -2.34; Ta -1.78 -1.50 -0.51; Ta -1.70 1.64 1.12; C -0.30 -2.89 0.20; C -0.97 0.47 2.87; Ta 3.01 -0.24 -0.90; C -2.02 -0.50 -2.45; C -3.25 0.22 0.21; C 1.86 -1.40 -2.31; Ta 0.45 -3.04 -1.76"}, "host_atoms_displaced_over_1_Å_at_the_start": {"C": 2}, "rise_in_the_cell's_pressure_on_insertion_GPa": 1.54, "estimated_change_at_a_relaxed_volume_eV": {"solution_energy": -0.04, "barrier": 0.04}, "at_the_top": {"neighbours": {"C": {"count": 2, "shortest_Å": 1.51, "mean_Å": 1.52}, "Ta": {"count": 6, "shortest_Å": 2.31, "mean_Å": 2.68}}, "charge_e": 1.45, "volume_Å³": 4.5, "moment_μB": 0.0, "atoms_near": "C 0.46 1.01 1.03; C -0.15 0.08 -1.51; Ta 1.26 1.63 -1.05; C 0.30 -2.29 -0.28; Ta -1.55 -1.50 -1.06; Ta 1.69 -1.30 -1.62; C -2.24 -1.18 0.88; Ta -1.65 1.69 -1.53; Ta -1.73 0.49 2.29; C -2.19 1.89 0.57; Ta -0.60 -2.41 1.62; C -0.05 -0.88 2.88; C 2.97 0.36 -1.05; Ta -0.44 3.07 0.95; Ta 1.09 0.95 3.01"}, "moving_most_across_the_top": "the guest", "at_the_end": {"neighbours": {"C": {"count": 3, "shortest_Å": 1.59, "mean_Å": 1.62}, "Ta": {"count": 4, "shortest_Å": 2.36, "mean_Å": 2.51}}, "charge_e": 1.57, "volume_Å³": 3.7, "moment_μB": 0.0}, "jump_Å": 3.03, "neighbours_left_behind": 6, "other_atoms_that_moved_over_1_Å": ["C 1.4", "C 1.3"], "band": [[0.0, 0.0], [0.2, 0.35], [0.6, 0.5], [0.9, 0.52], [1.1, 0.52], [1.2, 0.53], [1.5, 0.23], [2.0, 0.65], [2.5, 0.71], [2.9, 0.46], [3.0, 0.44]], "other_bands'_tops_eV": ["1.32", "1.94", "0.88 (unfinished)", "1.55 (unfinished)", "1.83 (unfinished)"], "moved_with_spin": false, "rise_in_the_cell's_pressure_from_start_to_top_GPa": -1.42}}, {"cell": 2, "solution_energy_eV": {"r²SCAN": 0.72, "PBEsol": 0.39, "RPBE": 0.61}, "barrier_eV": {"r²SCAN": 0.61, "PBEsol": 0.52, "RPBE": 0.58}, "top_over_the_element_eV": {"r²SCAN": 1.33, "PBEsol": 0.91, "RPBE": 1.19}, "end_over_start_eV": {"r²SCAN": -0.93, "PBEsol": -0.92, "RPBE": -0.89}, "log10_of_the_hop's_rate_per_s": {"100 °C": {"r²SCAN": 4.6, "PBEsol": 5.9, "RPBE": 5.1, "spread": 1.3}, "400 °C": {"r²SCAN": 8.6, "PBEsol": 9.3, "RPBE": 8.8, "spread": 0.7}}, "in_r²SCAN": {"start's_distance_from_the_void_Å": 0.6, "at_the_start": {"neighbours": {"C": {"count": 2, "shortest_Å": 1.59, "mean_Å": 1.61}, "Ta": {"count": 6, "shortest_Å": 2.2, "mean_Å": 2.45}}, "charge_e": 0.54, "volume_Å³": 7.0, "moment_μB": 0.0, "atoms_near": "C -0.64 -1.45 -0.18; C 0.87 0.45 -1.30; Ta -0.54 2.06 -0.57; Ta 1.62 -1.58 -0.70; Ta -2.39 -0.12 0.00; Ta -0.80 -0.64 -2.25; Ta -0.40 -1.51 2.02; Ta 2.44 1.18 -0.04; C 1.09 -0.03 2.64; C -2.29 1.84 0.73; C -1.99 1.23 -1.99; C 2.36 0.27 2.03; C -2.34 -0.38 2.07; C 1.81 -2.31 1.21; Ta 0.91 2.29 2.22"}, "host_atoms_displaced_over_1_Å_at_the_start": {}, "rise_in_the_cell's_pressure_on_insertion_GPa": 0.82, "estimated_change_at_a_relaxed_volume_eV": {"solution_energy": -0.01, "barrier": 0.01}, "at_the_top": {"neighbours": {"C": {"count": 1, "shortest_Å": 1.64, "mean_Å": 1.64}, "Ta": {"count": 6, "shortest_Å": 2.19, "mean_Å": 2.55}}, "charge_e": 0.21, "volume_Å³": 7.6, "moment_μB": 0.0, "atoms_near": "C 0.70 -0.39 1.43; C 0.70 0.04 -1.94; Ta -0.69 1.62 -1.30; C -0.82 -1.93 -1.03; C 2.16 -0.16 1.08; Ta 0.79 1.84 1.37; Ta -0.66 -2.09 1.10; Ta 2.38 0.79 -0.91; Ta -2.52 -0.60 -0.79; C -2.48 1.38 -0.05; Ta 1.41 -1.97 -1.51; C -2.55 -0.87 1.27; C 1.59 -2.74 0.42; Ta -0.94 -1.06 -3.04; C -0.84 2.16 2.61; C -2.12 0.78 -2.75; C -0.37 3.57 0.13"}, "moving_most_across_the_top": "the guest", "at_the_end": {"neighbours": {"C": {"count": 3, "shortest_Å": 1.55, "mean_Å": 1.6}, "Ta": {"count": 5, "shortest_Å": 2.46, "mean_Å": 2.64}}, "charge_e": 1.6, "volume_Å³": 3.9, "moment_μB": 0.0}, "jump_Å": 2.8, "neighbours_left_behind": 6, "other_atoms_that_moved_over_1_Å": [], "band": [[0.0, 0.0], [0.1, 0.24], [0.9], [1.5, 0.6], [2.0, 0.28], [2.6], [2.8, -0.87]], "other_bands'_tops_eV": ["0.73", "0.74", "0.87", "1.06 (unfinished)"], "moved_with_spin": false, "rise_in_the_cell's_pressure_from_start_to_top_GPa": -0.48}}, {"cell": 3, "solution_energy_eV": {"r²SCAN": -0.37, "PBEsol": -0.66, "RPBE": -0.5}, "barrier_eV": {"r²SCAN": 0.86, "PBEsol": 0.53, "RPBE": 0.74}, "top_over_the_element_eV": {"r²SCAN": 0.49, "PBEsol": -0.13, "RPBE": 0.23}, "end_over_start_eV": {"r²SCAN": 0.48, "PBEsol": 0.24, "RPBE": 0.42}, "log10_of_the_hop's_rate_per_s": {"100 °C": {"r²SCAN": 1.2, "PBEsol": 5.7, "RPBE": 2.9, "spread": 4.5}, "400 °C": {"r²SCAN": 6.7, "PBEsol": 9.2, "RPBE": 7.6, "spread": 2.5}}, "in_r²SCAN": {"start's_distance_from_the_void_Å": 1.2, "at_the_start": {"neighbours": {"C": {"count": 3, "shortest_Å": 1.54, "mean_Å": 1.59}, "Ta": {"count": 4, "shortest_Å": 2.35, "mean_Å": 2.53}}, "charge_e": 1.5, "volume_Å³": 4.0, "moment_μB": 0.0, "atoms_near": "C -1.25 -0.73 0.53; C 1.43 0.39 0.52; C -0.21 -0.08 -1.65; Ta 1.69 -0.78 -1.43; Ta -1.93 1.08 -0.92; Ta 1.07 2.04 -0.80; C -2.54 -0.82 0.36; Ta -1.68 -1.81 -1.61; C 0.77 -1.76 2.57; Ta 2.55 -1.10 1.66; Ta 0.45 -3.18 1.00; C 2.22 -2.61 -0.04; C -2.57 2.02 1.02; Ta 2.08 1.99 1.88; C -0.43 2.66 -2.18; C 2.38 1.00 -2.41; Ta -1.01 2.33 2.46; C 0.25 3.40 1.06"}, "host_atoms_displaced_over_1_Å_at_the_start": {"C": 1}, "rise_in_the_cell's_pressure_on_insertion_GPa": 0.47, "estimated_change_at_a_relaxed_volume_eV": {"solution_energy": -0.01, "barrier": 0.01}, "at_the_top": {"neighbours": {"C": {"count": 2, "shortest_Å": 1.52, "mean_Å": 1.52}, "Ta": {"count": 4, "shortest_Å": 2.53, "mean_Å": 2.63}}, "charge_e": 1.46, "volume_Å³": 4.9, "moment_μB": 0.0, "atoms_near": "C -1.13 -0.07 -1.00; C 0.69 -1.00 0.92; C 1.59 1.19 -1.25; C -1.45 1.11 1.75; Ta 2.51 -0.30 -0.07; Ta 0.78 0.68 2.34; Ta 0.40 -2.47 -0.65; C -2.47 -0.05 -1.20; Ta -1.05 -1.81 1.95; C -2.26 0.01 2.02; Ta -0.99 3.03 0.82; C 2.19 -1.87 -1.69; Ta 1.51 -0.04 -3.02; Ta 2.06 2.78 0.16; C 2.87 1.09 1.62; C -1.46 -3.15 0.49; C 0.80 2.75 2.15; Ta -1.60 -1.23 -2.98"}, "moving_most_across_the_top": "the guest", "at_the_end": {"neighbours": {"C": {"count": 3, "shortest_Å": 1.53, "mean_Å": 1.59}, "Ta": {"count": 3, "shortest_Å": 2.41, "mean_Å": 2.53}}, "charge_e": 1.67, "volume_Å³": 3.7, "moment_μB": 0.0}, "jump_Å": 2.22, "neighbours_left_behind": 6, "other_atoms_that_moved_over_1_Å": [], "band": [[0.0, 0.0], [0.1, 0.22], [0.4, 0.25], [0.5, 0.08], [0.5, 0.25], [0.8, 0.64], [1.3, 0.27], [1.4, 0.29], [1.8, 0.79], [2.1, 0.63], [2.2, 0.41]], "other_bands'_tops_eV": ["0.79", "1.13 (unfinished)", "1.26 (unfinished)", "1.42 (unfinished)", "1.43 (unfinished)"], "moved_with_spin": false, "rise_in_the_cell's_pressure_from_start_to_top_GPa": -0.79}}, {"cell": 3, "solution_energy_eV": {"r²SCAN": -0.04, "PBEsol": -0.21, "RPBE": 0.01}, "barrier_eV": {"r²SCAN": 1.08, "PBEsol": 1.03, "RPBE": 0.92}, "top_over_the_element_eV": {"r²SCAN": 1.04, "PBEsol": 0.82, "RPBE": 0.93}, "end_over_start_eV": {"PBEsol": 0.91}, "log10_of_the_hop's_rate_per_s": {"100 °C": {"r²SCAN": -1.7, "PBEsol": -1.0, "RPBE": 0.5, "spread": 2.2}, "400 °C": {"r²SCAN": 5.1, "PBEsol": 5.5, "RPBE": 6.3, "spread": 1.2}}, "in_r²SCAN": {"start's_distance_from_the_void_Å": 4.2, "at_the_start": {"neighbours": {"C": {"count": 2, "shortest_Å": 1.63, "mean_Å": 1.64}, "Ta": {"count": 6, "shortest_Å": 2.23, "mean_Å": 2.45}}, "charge_e": 0.3, "volume_Å³": 6.6, "moment_μB": 0.0, "atoms_near": "C 0.31 0.25 1.58; C -0.16 -1.54 -0.57; Ta -1.78 -0.80 1.07; Ta 1.14 -0.23 -1.98; Ta 1.97 1.17 0.35; Ta 1.19 -1.71 1.33; Ta -1.55 1.59 -1.21; C 0.20 2.71 -0.03; C 2.57 -1.09 -0.13; Ta -0.79 2.07 1.74; C -0.86 0.28 -2.80; C -2.95 0.07 -0.51; Ta -2.03 -1.40 -1.80; C -0.91 -2.33 2.28; C 0.06 3.19 -1.31; Ta -0.94 -3.43 0.46; Ta 1.55 -2.92 -1.39"}, "host_atoms_displaced_over_1_Å_at_the_start": {}, "rise_in_the_cell's_pressure_on_insertion_GPa": 0.44, "estimated_change_at_a_relaxed_volume_eV": {"solution_energy": -0.01, "barrier": -0.02}, "at_the_top": {"neighbours": {"C": {"count": 2, "shortest_Å": 1.54, "mean_Å": 1.55}, "Ta": {"count": 4, "shortest_Å": 2.3, "mean_Å": 2.35}}, "charge_e": 0.96, "volume_Å³": 5.3, "moment_μB": 0.0, "atoms_near": "C 0.62 -1.29 0.58; C 0.06 0.63 -1.42; C -1.91 0.38 0.79; Ta 2.19 0.14 -0.69; Ta -1.68 -1.58 -0.17; Ta -0.80 2.16 0.22; Ta -0.68 -0.38 2.37; C 1.26 0.61 3.03; Ta -1.41 1.43 -2.75; C 2.37 -1.58 -1.94; C 1.18 2.99 1.32; C -1.89 -2.25 1.86; Ta 2.50 -2.52 0.00; Ta 1.35 -0.21 -3.32; C -1.47 -2.60 -1.99"}, "moving_most_across_the_top": "C, 2.1 Å from the guest", "at_the_end": {"neighbours": {"C": {"count": 3, "shortest_Å": 1.59, "mean_Å": 1.63}, "Ta": {"count": 4, "shortest_Å": 2.26, "mean_Å": 2.38}}, "charge_e": 1.26, "volume_Å³": 4.5, "moment_μB": 0.0}, "jump_Å": 1.91, "neighbours_left_behind": 4, "other_atoms_that_moved_over_1_Å": [], "band": [[0.0, 0.0], [0.1, 0.13], [0.6, 0.86], [1.0, 0.85], [1.2, 0.63], [1.4, 0.65], [1.6, 0.82], [1.7, 1.05], [1.9, 0.89]], "other_bands'_tops_eV": ["1.22 (unfinished)", "1.54 (unfinished)", "1.54 (unfinished)", "1.58 (unfinished)", "1.64 (unfinished)", "1.95 (unfinished)"], "moved_with_spin": false, "rise_in_the_cell's_pressure_from_start_to_top_GPa": 0.59}}], "run_times": ["a search for paths on the learned potential PET-MAD-S 1.6 (113 atoms): 4,501 s on 16 vCPUs (AMD EPYC).", "r²SCAN relaxations and elastic bands in our DFT code, for a guest in a void, 17 runs (113 atoms): 50 to 120 s each on one H100.", "searches for saddles and their ends with a learned potential, and not DFT, 7 runs (113 atoms): 65 to 141 s each on one shared H100.", "searches for lower electronic states, and single points in r²SCAN, PBEsol and RPBE, in our DFT code, 9 runs (112 to 113 atoms): 33 to 108 s each on one H100.", "a search for paths on the learned potential PET-MAD-S 1.6, 4 runs (113 atoms): 1,436 to 2,521 s each on 4 vCPUs (AMD EPYC).", "r²SCAN relaxation of an element's crystal in our DFT code (12 atoms): 8 s on 8 vCPUs (AMD EPYC).", "PBEsol relaxation of an element's crystal in our DFT code (12 atoms): 7 s on 8 vCPUs (AMD EPYC).", "RPBE relaxation of an element's crystal in our DFT code (12 atoms): 7 s on 8 vCPUs (AMD EPYC).", "searches for lower electronic states, and single points in r²SCAN, PBEsol and RPBE, in our DFT code, 2 runs (112 atoms): 33 to 38 s each on one H200."]}